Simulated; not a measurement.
{"material": "amorphous Ge₃₉Te₃₄S₂₇", "family": "infrared chalcogenide glasses", "design": {"base": "Ge", "second": "Te", "second_percent": 34, "third": "S", "third_percent": 27, "fourth": null, "fourth_percent": 0}, "nominal_atomic_percent": {"Ge": 39.0, "S": 27.0, "Te": 34.0}, "method": "One cell of this glass, which learned potentials quenched from the melt and DFT then relaxed. One cell's values scatter about the glass's. The melts were cooled under a load, which was chosen to bring six trial glasses near their measured densities. So fast a quench leaves more disorder than a real glass has, and the composition may really crystallise or unmix. VASP then calculated the cells in r²SCAN+rVV10 at one k-point, without spin. A cell counts as relaxed if no force is over 0.15 eV/Å. A learned potential proposes how the ions follow a strain or a field, and directions in which it slides are pinned. That can leave one cell's modulus a fifth too high. The moduli are Voigt's averages, an upper bound. Neighbours are counted within 0.4 Å of the sum of their covalent radii but not across four-membered rings, and their means are over the atoms. The mean bond length averages each kind of bond's median. The formation energy is from the elements' crystals and molecules, whose runs had their own cutoff and k-meshes, with no correction. The electrons' responses are plain r²SCAN's. The spectrum is of independent electrons on a finer mesh, with the empty bands raised by HSE06's shift. Tauc's line is fitted where α is 100,000 to 400,000 per cm. The index is at 1550 nm, from that spectrum alone. The index leaves out the defects' absorption, below the Tauc gap or under 0.25 eV in r²SCAN. A nearly gapless cell's index can be a fifth from the others'.", "check_against_measurements": {"summary": "Against measurements on chalcogenide films and glasses, this method's mean error, and its root-mean-square error in a change, were: density 3% low and 4% (32 cases, and 1 with no value); Young's modulus 14% low and 20% (32 cases); index 7% high and 11% (18 cases); dielectric constant κ 4% high and 24% (8 cases, and 2 with no value); Tauc gap 22% low and 29% (27 cases). Over amorphous materials of all sorts, they were 1% high and 2% for 50 bond lengths, and 1% high and 13% for 53 coordination numbers. Between like materials the Tauc gap did no better than predicting no change. There were too few cases to judge dielectric constant κ. No formation energy or thermal conductivity was compared.", "properties": {"density": {"bar": "met", "least_change_taken_as_resolved": "10%"}, "Young's modulus": {"bar": "missed, with an error in a change of 20%, against a bar of 13% and 44% for predicting no change", "least_change_taken_as_resolved": "22%"}, "refractive index": {"bar": "missed, with an error in a change of 11%, against a bar of 3.5% and 22% for predicting no change", "least_change_taken_as_resolved": "13%"}, "mean bond length": {"bar": "missed, with an error in a change of 2.7% among films, against a bar of 2% and 22% for predicting no change", "least_change_taken_as_resolved": "4%"}, "mean coordination number": {"bar": "missed, with an error in a change of 13% (15% among films), against a bar of 10% and 69% for predicting no change", "least_change_taken_as_resolved": "17%"}}, "failed": {"Tauc gap, between like materials": "an error in a change of 29%, against a bar of 9% and 24% for predicting no change"}}, "atoms_in_the_cell": {"Ge": 39, "S": 27, "Te": 34}, "density_g_per_cm3": 4.481, "youngs_modulus_gpa": 24.865, "mean_coordination": 2.74, "mean_bond_length_angstrom": 2.476, "formation_energy_ev_per_atom": -0.082, "static_dielectric_constant": 16.025, "refractive_index": 3.572, "tauc_gap_ev": 0.716, "bulk_modulus_gpa": 17.024, "shear_modulus_gpa": 9.894, "electronic_dielectric_constant": 10.343, "hse06_gap_between_levels_at_gamma_ev": 0.833, "failures": [], "structure_from_the_learned_potential": {"cubic_cell_side_angstrom": 14.33, "positions_angstrom": {"Ge": [[9.687, 4.136, 7.39], [2.525, 10.335, 0.898], [13.79, 2.738, 11.252], [4.385, 12.392, 13.202], [7.048, 11.233, 6.013], [0.392, 2.926, 13.663], [1.421, 7.666, 7.847], [7.724, 10.995, 12.766], [2.093, 3.693, 9.741], [3.236, 10.173, 9.964], [0.373, 5.461, 7.438], [10.452, 9.831, 0.58], [9.576, 12.609, 10.109], [4.828, 7.633, 1.456], [12.753, 13.511, 3.22], [12.359, 5.663, 8.326], [4.564, 14.264, 5.925], [6.248, 1.514, 2.899], [12.951, 12.505, 8.101], [2.131, 3.467, 3.974], [12.659, 5.849, 1.21], [9.394, 4.761, 12.389], [5.539, 4.766, 3.436], [5.381, 1.779, 8.928], [2.697, 4.774, 1.773], [14.016, 8.564, 0.184], [12.224, 1.009, 1.545], [4.542, 9.727, 7.8], [11.957, 4.832, 4.612], [10.376, 1.504, 13.503], [7.708, 7.563, 13.522], [13.519, 1.784, 6.331], [8.493, 1.292, 11.815], [3.356, 2.391, 12.866], [9.497, 6.493, 10.597], [13.304, 11.108, 2.538], [6.97, 0.319, 5.859], [9.848, 11.406, 3.559], [6.336, 0.298, 10.861]], "S": [[11.201, 3.589, 12.925], [13.967, 7.467, 2.154], [1.743, 1.818, 10.918], [13.254, 10.717, 0.304], [8.084, 13.045, 6.879], [12.877, 0.394, 8.12], [3.676, 0.67, 7.848], [4.665, 9.894, 1.43], [1.514, 3.544, 7.589], [2.929, 6.978, 2.351], [7.725, 3.404, 11.761], [2.508, 12.433, 0.09], [10.04, 1.5, 1.401], [4.824, 4.047, 1.457], [1.746, 8.854, 13.716], [8.473, 8.3, 11.552], [7.763, 10.669, 3.968], [7.674, 0.053, 3.78], [9.922, 12.003, 1.416], [1.884, 1.376, 0.013], [0.467, 4.925, 10.632], [8.842, 5.807, 14.298], [7.993, 9.308, 0.559], [11.434, 3.777, 8.986], [3.977, 4.503, 5.007], [7.269, 3.366, 3.646], [4.323, 14.223, 11.86]], "Te": [[1.986, 12.467, 9.997], [12.656, 0.216, 13.406], [6.396, 1.181, 0.312], [2.015, 5.036, 13.574], [5.254, 6.738, 13.36], [4.674, 10.012, 12.149], [11.731, 7.669, 9.861], [6.953, 12.217, 10.112], [0.195, 5.587, 4.808], [6.665, 7.088, 3.216], [13.669, 3.334, 1.739], [7.919, 5.8, 8.745], [4.372, 11.606, 5.768], [7.137, 9.23, 7.653], [10.521, 5.683, 2.613], [11.232, 2.346, 4.849], [3.606, 7.711, 6.469], [10.066, 0.817, 9.788], [13.779, 11.607, 10.408], [0.161, 11.531, 6.173], [11.501, 9.385, 3.462], [0.432, 0.0, 4.64], [1.379, 10.402, 3.236], [4.635, 4.151, 9.874], [3.797, 0.824, 3.576], [6.497, 12.727, 0.44], [10.877, 13.31, 4.988], [10.668, 11.164, 8.253], [13.688, 8.943, 6.917], [10.858, 6.472, 6.3], [7.059, 2.568, 7.096], [10.269, 11.879, 12.51], [12.57, 6.872, 13.154], [1.893, 7.998, 10.374]]}}, "structure_relaxed_by_dft": {"cubic_cell_side_angstrom": 14.388, "positions_angstrom": {"Ge": [[9.724, 3.917, 7.585], [2.546, 10.352, 0.937], [13.878, 2.789, 11.308], [4.417, 12.471, 13.283], [7.037, 11.336, 6.03], [0.493, 2.917, 13.726], [1.258, 7.771, 7.882], [7.707, 11.082, 12.787], [2.075, 3.895, 9.823], [3.133, 10.409, 9.995], [0.266, 5.553, 7.476], [10.434, 9.812, 0.607], [9.555, 12.671, 10.125], [4.855, 7.669, 1.523], [12.869, 13.517, 3.291], [12.338, 5.7, 8.419], [4.43, 0.014, 5.716], [6.402, 1.542, 2.766], [12.922, 12.513, 8.104], [2.352, 3.373, 3.987], [12.76, 5.774, 1.241], [9.5, 4.767, 12.467], [5.721, 4.763, 3.407], [4.911, 1.764, 8.866], [2.894, 4.681, 1.741], [14.108, 8.54, 0.206], [12.373, 0.96, 1.571], [4.41, 9.892, 7.794], [12.042, 4.8, 4.674], [10.549, 1.572, 13.555], [7.797, 7.609, 13.627], [13.722, 1.719, 6.369], [8.525, 1.189, 12.076], [3.472, 2.403, 12.768], [9.54, 6.513, 10.683], [13.356, 11.096, 2.525], [6.843, 0.398, 5.889], [9.929, 11.425, 3.617], [6.272, 0.445, 10.808]], "S": [[11.366, 3.694, 13.033], [14.008, 7.446, 2.186], [1.786, 1.92, 10.887], [13.337, 10.688, 0.293], [7.929, 13.154, 6.969], [12.932, 0.34, 8.106], [3.212, 0.827, 7.328], [4.68, 9.937, 1.512], [1.474, 3.696, 7.672], [2.973, 6.904, 2.37], [7.842, 3.38, 11.933], [2.532, 12.445, 0.122], [10.221, 1.486, 1.421], [5.067, 4.128, 1.378], [1.798, 8.853, 13.813], [8.419, 8.281, 11.585], [7.835, 10.711, 4.033], [7.672, 0.051, 3.852], [9.993, 12.009, 1.475], [2.047, 1.4, 14.324], [0.367, 5.017, 10.722], [8.949, 5.858, 14.374], [8.048, 9.356, 0.616], [11.525, 3.796, 9.174], [4.145, 4.478, 4.968], [7.43, 3.343, 3.647], [4.282, 14.257, 11.929]], "Te": [[1.825, 12.665, 10.148], [12.806, 0.216, 13.475], [6.793, 1.141, 0.171], [2.158, 5.004, 13.606], [5.323, 6.869, 13.457], [4.657, 10.11, 12.115], [11.737, 7.739, 9.955], [6.936, 12.281, 10.254], [0.165, 5.62, 4.857], [6.728, 7.15, 3.258], [13.885, 3.321, 1.784], [7.973, 5.719, 8.837], [4.422, 11.658, 5.635], [7.001, 9.311, 7.632], [10.605, 5.517, 2.603], [11.402, 2.306, 4.97], [3.449, 7.869, 6.503], [10.056, 0.798, 9.913], [13.718, 11.666, 10.436], [0.09, 11.517, 6.22], [11.554, 9.366, 3.493], [0.552, 14.299, 4.667], [1.372, 10.374, 3.254], [4.6, 4.364, 9.797], [3.894, 0.863, 3.258], [6.562, 12.766, 0.443], [10.942, 13.338, 5.026], [10.593, 11.167, 8.246], [13.554, 8.965, 6.915], [10.729, 6.286, 6.376], [6.921, 2.553, 7.279], [10.27, 11.914, 12.535], [12.743, 6.751, 13.232], [1.805, 8.211, 10.374]]}}, "run_times": ["melt and quench on a learned NEP in LAMMPS, and an anneal on PET-MAD-S 1.6, 6 runs (100 atoms): 951 to 1,048 s each on 4 vCPUs (AMD EPYC).", "r²SCAN+rVV10 relaxation in VASP, 6 runs (100 atoms): 575 to 2,766 s each on 16 vCPUs (AMD EPYC, Intel Xeon).", "r²SCAN response to a field in VASP, 3 runs (100 atoms): 2,961 to 6,468 s each on 16 vCPUs (AMD EPYC).", "r²SCAN+rVV10 force constants in VASP, 3 runs (100 atoms): 851 to 900 s each on 16 vCPUs (AMD EPYC).", "r²SCAN+rVV10 elastic constants in VASP, 6 runs (100 atoms): 983 to 1,604 s each on 16 vCPUs (AMD EPYC).", "HSE06 levels in VASP, 4 runs (100 atoms): 170 to 237 s each on 16 vCPUs (AMD EPYC).", "r²SCAN optical spectrum in VASP, 4 runs (100 atoms): 517 to 870 s each on 16 vCPUs (AMD EPYC, Intel Xeon).", "r²SCAN response to a field in VASP, with no result: 158 s on 16 vCPUs (AMD EPYC)."]}